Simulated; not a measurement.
{"formula": "Li2HgBr4", "space_group": "I-4", "property": "refractive index and optical absorption", "method": {"name": "r²SCAN+rVV10 by independent particles, moved to HSE06's gap, without excitons, local fields, phonons or spin–orbit coupling", "program": "dft", "known_error": "In our tests on 54 crystals with direct gaps over 1.2 eV, it missed the refractive index measured below the gap by 3% on average, while Abbe numbers were about a quarter too high, and absorption near the edge was often only half the measured."}, "notes": ["The onsets share the error of HSE06's gap. In our tests on 150 semiconductors to which it gave 1 to 4 eV, HSE06 missed the measured gap by 0.3 eV on average, and was up to about 1 eV too narrow in ionic ones.", "The remaining notes are on the crystal's structure and ground state.", "The gap of a halide in r²SCAN+rVV10 is typically 25 to 35% too narrow, by our tests.", "With spin–orbit coupling a gap in r²SCAN+rVV10 is usually too narrow, so it needn't be nearer the real one than the gap without."], "caution": "Some of these results are doubtful; see the notes after them.", "values": {"refractive_index_at_long_wavelengths": 1.88, "electronic_permittivity": 3.53, "refractive_index_at_589_nm": 1.95, "refractive_index_at_589_nm_by_polarisation": {"across c": 1.94, "along c": 1.95}, "birefringence_at_long_wavelengths": 0.004, "birefringence_at_589_nm": 0.003, "abbe_number": 17, "onset_of_direct_absorption_at_1_per_μm_eV": 3.62, "onset_above_band_gap_eV": 0.02, "onset_of_direct_absorption_at_10_per_μm_eV": 4.11, "direct_absorption_at_589_nm_per_μm": 0, "efficiency_of_an_ideal_solar_cell_0.5_μm_thick_by_direct_absorption_percent": 0.8}, "structure": {"cell": {"a": 5.794, "c": 11.667}, "sites": [["Li", "2a", 0, 0, 0], ["Li", "2c", 0, 0.5, 0.25], ["Hg", "2b", 0, 0, 0.5], ["Br", "8g", 0.2319, 0.2466, 0.8663]], "relaxed_in": "r²SCAN+rVV10", "starting_structure": "a calculated one from the Open Quantum Materials Database"}, "ground_state": {"method": "r²SCAN+rVV10", "program": "dft", "energy_above_hull_meV_per_atom": 36, "magnetic_order": "none"}, "notes_on_the_results": {"notes": ["Every transition is moved up by 0.77 eV, which makes the least direct gap 3.60 eV, as in HSE06. That is also its band gap.", "The transition across r²SCAN+rVV10's least direct gap, at Γ, is allowed: its Kane energy 2|p|²/m is 3.07 eV, as a mean over polarisations (4.6 across c and 0.00 along c). That is summed over the 2 transitions within about 0.03 eV of the lowest. Another strong transition lies only 0.08 eV higher, and isn't counted.", "The polarisations' onsets lie close together: their spread, from where one reaches 1 per μm to where all do, is 0.07 eV.", "Up to 11 eV, the mean ε₂, smoothed by 0.1 eV, has peaks of 4.5 at 4.6 eV, 5.4 at 8.4 eV and 5.7 at 10.7 eV.", "Spin–orbit coupling, which is left out, narrows the least direct gap by 0.17 eV, and may move the onsets by as much.", "The remaining notes are on the crystal's structure and ground state.", "Another structure of this formula, one built by analogy in space group Pnma, lies 8 meV per atom below the crystal."]}, "run_times": {"this_property": ["HSE06 single point with band energies (7 atoms, 4×4×4 k-mesh, bands at 1 k-point): 12 s on 16 vCPUs (AMD EPYC).", "r²SCAN+rVV10 single point with independent-particle optics (7 atoms, 5×5×5 k-mesh, 63 bands, k·p interpolation between the k-points): 63 s on 4 vCPUs (Intel Xeon).", "r²SCAN+rVV10 single point with independent-particle optics (7 atoms, 5×5×5 k-mesh, 1 k-point for the optics, 16 empty bands): 45 s on 4 vCPUs (Intel Xeon).", "Together these used 10 vCPU-minutes."]}}